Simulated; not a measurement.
{"formula": "La3ReO8", "space_group": "Cmcm", "property": "band gap", "method": {"name": "HSE06, without phonons or spin–orbit coupling, but for the values that name the coupling", "program": "dft", "known_error": "In our tests on 25 oxides of early transition metals to which it gave 2 to 4 eV, HSE06 missed the measured gap, mostly an edge of absorption, by 0.4 eV on average, and was usually too wide."}, "notes": ["The change that spin–orbit coupling makes to the gap is from HSE06 made self-consistent with it.", "Coordinates of k are in the reciprocal axes of the conventional cell."], "structure": {"cell": {"a": 8.69, "b": 12.465, "c": 6.23}, "sites": [["La", "4c", 0, 0.1027, 0.25], ["La", "8g", 0.2238, 0.3847, 0.25], ["Re", "4c", 0, 0.6803, 0.25], ["O", "4c", 0, 0.5345, 0.25], ["O", "4c", 0, 0.8365, 0.25], ["O", "8e", 0.1641, 0, 0], ["O", "8f", 0, 0.3042, 0.0472], ["O", "8g", 0.217, 0.6877, 0.25]], "relaxed_in": "r²SCAN", "starting_structure": "a calculated one from the Materials Project"}, "values": {"band_gap_eV": 3.22, "gap_type": "indirect, but nearly direct", "valence_top_at": "Γ", "conduction_bottom_at": "zone-boundary point k = (0, 1, 0)", "least_direct_gap_eV": 3.23, "least_direct_gap_at": "Γ", "band_gap_with_spin_orbit_eV": 3.13, "gap_type_with_spin_orbit": "direct, or nearly so", "least_direct_gap_with_spin_orbit_eV": 3.13}, "ground_state": {"method": "r²SCAN", "program": "dft", "energy_above_hull_meV_per_atom": 17, "band_gap_eV": 2.29, "band_gap_with_spin_orbit_eV": 2.21, "magnetic_order": "none"}, "notes_on_the_results": {"notes": ["The remaining notes are on the crystal's structure and ground state.", "The crystal's relaxation began in space group P2_1/m with 24 atoms in the primitive cell, and ended within 0.03 Å of the higher symmetry of space group Cmcm.", "The crystal lies 17 meV per atom above another structure of this formula, one built by analogy with a form of Pr₃ReO₈, in space group P2_1/c."]}, "run_times": {"this_property": ["HSE06 single point with band energies, 2 runs (24 atoms): 25 s (18 k-points, bands at 2 k-points) and 29 s (30 k-points, bands at 7 k-points) on 16 vCPUs (AMD EPYC).", "HSE06+SOC single point with band energies (24 atoms, 18 k-points, bands at 2 k-points): 2.0 min on 32 vCPUs (AMD EPYC).", "Together these used 78 vCPU-minutes."]}}